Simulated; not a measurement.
{"formula": "FeNiP", "space_group": "P-62m", "property": "altermagnetism and spin splitting", "method": {"name": "r²SCAN", "program": "dft", "known_error": "Its classing of a given order agreed with a second analysis for all 137 antiferromagnets in our tests, so it is as sure as the calculated order and structure."}, "notes": ["The remaining notes are on the crystal's structure and ground state.", "A real form can lie above another if it is made at high pressure or temperature. DFT can also misrank two forms, as r²SCAN puts rutile above anatase, and hcp Co above bcc.", "r²SCAN puts the magnetic metals Cr, Fe and Co too low in energy beside many of their compounds, so one that has been made can seem unstable, most of all where that element is among its competing phases.", "r²SCAN can give a metal moments that are too large, or that the real one lacks, and can choose the wrong order."], "caution": "The crystal's structure or ground state is in some doubt; see the notes after the results.", "values": {"is_altermagnet": false, "largest_spin_moment_within_a_sphere_μB": 2.63}, "structure": {"cell": {"a": 5.809, "c": 3.465}, "sites": [["Fe", "3f", 0.4056, 0, 0], ["Ni", "3g", 0.7452, 0, 0.5], ["P", "1a", 0, 0, 0], ["P", "2d", "1/3", "2/3", 0.5]], "relaxed_in": "r²SCAN", "starting_structure": "a calculated one from the Materials Project"}, "ground_state": {"method": "r²SCAN", "program": "dft", "energy_above_hull_meV_per_atom": 12, "magnetic_order": "antiferromagnetic"}, "notes_on_the_results": {"notes": ["In the calculated order, spins are opposed in 2/3 of the Fe–Fe pairs at 3.06 Å and in none at 3.46 Å. The real crystal's pattern can be another.", "It isn't an altermagnet, since a translation takes one spin's atoms to the other's, which makes the two spins' bands the same at every k-point. None of the orders that were searched is one.", "The remaining notes are on the crystal's structure and ground state.", "The crystal lies 12 meV per atom above another structure of this formula, one built by analogy with a form of FeCoP, in space group Pnma.", "In its magnetic order, a distortion strains the crystal by up to 0.4% and shifts atoms by up to 0.02 Å, which is averaged out in the structure that is given."]}}